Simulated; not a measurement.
{"material": "amorphous Hf₇₀Nb₃₀ oxide", "nominal_atomic_percent": {"Hf": 22.22, "Nb": 9.52, "O": 68.25}, "how_its_cells_were_made": "The learned potential PET-MAD-S 1.6 cooled 6 melts of about 104 atoms (starting temperature 4000 to 4500 K) at 89 to 99 K/ps, with its pressure corrected to DFT's, to 45% of their starting temperature, and then to 300 K in a few ps. VASP, in r²SCAN+rVV10 without spin, then relaxed each glass's atoms and volume at 0 K. Springs kept the hot anions from pairing. So fast a quench leaves more disorder than a real glass has, and the composition may really crystallise or unmix.", "cell": "Number 3 of 6. One cell's values scatter about the glass's.", "atoms_in_the_cell": {"Hf": 23, "Nb": 10, "O": 71}, "structure": {"method": "A learned potential's quench, last relaxed in r²SCAN+rVV10 by our DFT code.", "cubic_cell_side_angstrom": 10.908, "positions_angstrom": {"Hf": [[1.52, 7.29, 1.47], [5.0, 5.91, 8.39], [1.54, 4.62, 3.2], [6.95, 10.44, 1.25], [4.13, 8.73, 3.37], [1.67, 6.18, 8.69], [7.11, 9.91, 4.51], [4.09, 8.56, 6.77], [3.77, 0.52, 8.25], [9.94, 0.05, 1.99], [8.93, 6.26, 8.16], [0.74, 1.62, 4.34], [10.25, 3.49, 6.2], [4.22, 1.4, 2.97], [4.03, 8.32, 10.19], [6.68, 2.94, 1.0], [3.97, 4.65, 0.34], [6.04, 7.16, 1.44], [9.62, 7.47, 3.04], [5.0, 4.65, 3.48], [9.13, 1.29, 10.12], [6.83, 9.45, 8.61], [6.84, 2.3, 4.96]], "Nb": [[9.03, 0.12, 6.97], [6.33, 3.13, 8.55], [3.19, 3.62, 6.24], [0.71, 10.14, 8.43], [1.86, 1.51, 0.15], [9.42, 8.1, 10.85], [6.54, 6.8, 5.24], [9.14, 3.75, 3.06], [10.18, 4.63, 0.09], [1.34, 9.47, 4.4]], "O": [[0.64, 6.43, 3.22], [3.43, 1.86, 6.79], [9.01, 6.06, 10.18], [8.41, 8.23, 9.14], [3.52, 10.59, 3.72], [4.94, 6.64, 6.4], [5.48, 3.71, 10.43], [7.77, 6.78, 6.59], [6.25, 9.29, 10.64], [3.85, 10.18, 9.86], [3.16, 4.79, 4.48], [0.03, 4.08, 1.8], [7.05, 2.47, 6.98], [3.27, 7.42, 8.27], [10.49, 6.7, 0.97], [5.99, 9.25, 2.6], [10.35, 0.7, 8.55], [8.09, 0.64, 5.29], [5.2, 6.53, 10.56], [5.14, 10.21, 7.38], [4.17, 8.11, 1.34], [6.46, 4.98, 4.84], [5.55, 7.96, 8.45], [2.2, 4.96, 7.16], [4.81, 2.86, 4.63], [0.81, 5.16, 10.15], [8.21, 1.28, 1.08], [8.49, 3.99, 1.18], [8.32, 10.18, 2.88], [2.4, 9.77, 7.59], [2.72, 5.6, 1.77], [3.4, 5.15, 9.43], [2.15, 7.53, 10.49], [5.96, 0.65, 4.05], [7.73, 9.57, 6.66], [4.73, 4.05, 7.43], [1.37, 0.05, 5.49], [8.61, 3.41, 4.99], [8.86, 10.09, 0.17], [9.53, 4.44, 7.7], [5.95, 5.17, 1.67], [8.06, 7.72, 1.31], [0.03, 0.95, 0.46], [10.5, 8.88, 1.66], [2.99, 0.75, 1.28], [2.2, 2.47, 3.31], [1.36, 2.96, 5.94], [2.14, 8.66, 2.73], [5.15, 1.71, 8.94], [10.14, 3.03, 10.09], [8.99, 5.58, 3.31], [10.86, 3.92, 4.27], [9.96, 1.82, 3.12], [0.1, 9.07, 9.78], [7.58, 2.59, 9.91], [10.17, 1.54, 6.15], [7.14, 3.09, 3.05], [5.18, 6.79, 3.42], [4.5, 3.28, 2.01], [10.4, 9.7, 7.01], [2.84, 8.41, 5.15], [10.82, 6.85, 8.01], [0.73, 10.85, 3.1], [7.94, 0.31, 8.61], [6.83, 5.08, 8.53], [1.89, 0.83, 9.25], [2.46, 3.21, 0.14], [7.81, 7.87, 4.14], [5.69, 1.09, 1.41], [5.5, 8.73, 5.14], [10.6, 8.62, 4.45]]}}, "density": {"method": "The volume that VASP's r²SCAN+rVV10 gave after the learned potential's quench.", "known_error": "It was 4% from the measured density (root mean square) in 45 oxide glasses and dense films.", "g_per_cm3": 7.89}, "thermal_conductivity": {"method": "Calculated by the harmonic theory of Allen and Feldman, in r²SCAN+rVV10 without spin, by our plane-wave PAW DFT code. That relaxed the cell's atoms again at its volume, to 0.003 eV/Å, and found its force constants by perturbation theory, at 500 eV and Γ. They were interpolated to 4×4×4 wavevectors, with the long-ranged forces of the Born charges. A mode's diffusivity sums its couplings to the others by the heat flux, and we gave that sum's delta function a Gaussian's standard deviation of 1.1 meV, which is four spacings of the lower half of the modes. The modes have Bose–Einstein statistics, and the structure is frozen at every temperature. Anharmonicity, the long free paths of sound waves, any electrons' heat and a film's interfaces are left out.", "known_error": "It usually reads low, and it failed its check on films. For about 55 bulk oxide glasses at room temperature, it gave a median 0.8 of the measured value, and 0.65 to 1.1 for eight in ten. About a quarter of those were measured as diffusivities, which we multiplied by our own heat capacities. For 19 oxide and nitride films the median was 0.8 too, but that range was 0.5 to 1.6, and it predicted the changes between one laboratory's films no better than assuming none. In–Zn and In–Ga–Zn oxides read 0.45 to 0.75, and no oxide of Hf or Zr could be checked. Other temperatures are nearly unchecked, and the cold values can be much lower still, as Si₃N₄'s was at 100 K.", "at_300_k_w_per_m_k": 0.826, "along_x_y_and_z_at_300_k_w_per_m_k": [0.874, 0.826, 0.778], "by_temperature_w_per_m_k": {"100 K": 0.393, "150 K": 0.551, "200 K": 0.672, "250 K": 0.761, "300 K": 0.826, "400 K": 0.91, "500 K": 0.957, "600 K": 0.986}}, "dielectric_response": {"method": "Perturbation theory in r²SCAN+rVV10 by our DFT code, on a shifted 2×2×2 mesh, with the ions' part from the harmonic modes at Γ. One soft mode can dominate that part in a cell.", "known_error": "These weren't themselves checked against measurements. In 356 oxide cells both constants were a median 2% above those of a method in VASP, whose static constant erred by about 25% against measured oxides. That one was 1.6 to 1.8 times too high for five of nine films with much La or Zr, and only 0.4 to 0.6 of the four highest measured constants, those of Nb₂O₅, SrTa₂O₆, LaLuO₃ and a bismuth borate.", "electronic_dielectric_constant": 4.65, "static_dielectric_constant": 22.2, "mean_born_charges_e": {"Hf": 5.22, "Nb": 5.96, "O": -2.53}}, "run_times": ["r²SCAN+rVV10 relaxation, perturbation theory with a field and Allen–Feldman sums in our DFT code (104 atoms): 925 s on 16 vCPUs (AMD EPYC)."]}